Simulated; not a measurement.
{"formula": "CrN", "space_group": "Fm-3m", "property": "the elastic constants, and the bulk, shear and Young's moduli", "method": {"name": "small strains, starting from the crystal as relaxed in MS2", "program": "VASP 6.6.1", "run_in": "MS2", "as_run": ["VASP strained the relaxed crystal, in MS2."], "in_general": "The cell is strained slightly along each independent direction, its atoms are relaxed, and the elastic constants are read from the stresses, in the ground state's own method and magnetic order. The moduli are Hill's means for a dense polycrystal at 0 K. They say how a perfect crystal gives at first, and nothing of when it yields or breaks. Our DFT code, VASP or ABINIT gives the forces and stresses, and our own scripts fit the constants to them. Outside our DFT code they also relax the atoms, and they correct VASP's stress for its cutoff."}, "notes": ["VASP strained the relaxed crystal, in MS2."], "values": {"bulk_modulus_in_GPa": 272, "shear_modulus_in_GPa": 195, "Young's_modulus_in_GPa": 472}, "structure": {"cell": {"a": 4.133}, "sites": [["Cr", "4a", 0, 0, 0], ["N", "4b", 0.5, 0.5, 0.5]], "relaxed_in": "MS2", "starting_structure": "a measured one from the Crystallography Open Database"}, "notes_on_the_results": {"notes": ["Elastic constants in GPa (atoms relaxed under strains of about 1%, averaged over magnetic domains): C₁₁ = 632, C₁₂ = 92.1, C₄₄ = 156.", "A polycrystal, by Hill's mean: bulk modulus 272 GPa, shear modulus 195 GPa, Young's modulus 472 GPa, Poisson's ratio 0.21."]}, "run_times": {"this_calculation": ["The learned potential PET-OMat, finite-difference Hessian to precondition DFT's relaxation, 7 runs (8 atoms): 7 to 8 s each on 4 vCPUs (AMD EPYC), summing to 52 s.", "VASP, MS2 relaxation in a fixed cell for the elastic constants, 7 runs (8 atoms, 700 k-points, spin-polarised): from 15 min (3 steps) to 53 min (8 steps) on 16 vCPUs (AMD EPYC), summing to 4.0 h.", "Together these used 65 vCPU-hours."]}}